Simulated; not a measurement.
{"formula": "Ca2Ir3Sn", "space_group": "R-3m", "property": "Bader charges", "method": {"name": "r²SCAN, with Bader's analysis of the density", "program": "our DFT code", "known_error": "In our tests on over 100 crystals, our DFT code's and VASP's mean charges of an element differed by 0.01 e in the median, and by about 0.3 e at most, in perchlorates, where our DFT code's match a calculation with all the electrons."}, "notes": ["A Bader charge is not an oxidation state: in a salt it's usually smaller, and in an alloy it also counts how the atoms share the space.", "Our own script averages the atoms' charges, and gives any maximum of the density on a bond between two like atoms of a non-metal or metalloid to those atoms.", "Electrons between the atoms, as in an electride, count as an atom's unless the density has a maximum there.", "The values leave out spin–orbit coupling."], "caution": "The crystal's structure or ground state is in some doubt; see the notes after the results.", "structure": {"cell": {"a": 5.559, "c": 12.875}, "sites": [["Ca", "6c", 0, 0, 0.3774], ["Ir", "9d", 0.5, 0, 0.5], ["Sn", "3a", 0, 0, 0]], "relaxed_in": "r²SCAN", "starting_structure": "a calculated one from the Alexandria database"}, "values": {"mean_charges_e": {"Ca": 1.37, "Ir": -1.04, "Sn": 0.39}, "mean_basin_volumes_Å3": {"Ca": 12.8, "Ir": 23.5, "Sn": 18.8}}, "ground_state": {"method": "r²SCAN", "program": "our DFT code", "energy_above_hull_meV_per_atom": 75, "magnetic_order": "none"}, "notes_on_the_results": {"notes": ["The remaining notes are on the crystal's structure and ground state.", "Spin–orbit coupling takes the ground state's density of states at the Fermi level from 0.70 to 0.93 per eV per atom. So large a change may come from a sharp peak, and is then unreliable."]}, "run_times": {"this_property": ["Our DFT code, r²SCAN single point with Bader charges (6 atoms, 9×9×9 k-mesh): 17 s on 4 vCPUs (Intel Xeon)."]}}